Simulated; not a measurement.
{"formula": "Ge2IF3", "space_group": "C222_1", "property": "effective masses", "method": {"name": "r²SCAN+rVV10 without spin–orbit coupling or phonons, as the bare bands' conductivity masses, averaged over each edge's carriers at 300 K", "program": "The DFT code and BoltzTraP2 26.3.1", "known_error": "In our tests against HSE06 with spin–orbit coupling, r²SCAN's mean masses were 8% off for the electrons of 12 semiconductors and 13% off for the holes of nine, which were mostly too light."}, "notes": ["A carrier's mass is the harmonic mean over directions.", "The distance to the next band is the least at one k-point, among the states within 0.1 eV of the edge.", "Spin–orbit coupling on its heavy atoms can change the masses markedly.", "Coordinates of k are in the reciprocal axes of the conventional cell.", "The remaining notes are on the crystal's structure and ground state.", "The gap of a halide in r²SCAN+rVV10 is typically 25 to 35% too narrow, by our tests.", "With spin–orbit coupling a gap in r²SCAN+rVV10 is usually too narrow, so it needn't be nearer the real one than the gap without."], "caution": "Some of these results are doubtful; see the notes after them.", "structure": {"cell": {"a": 4.451, "b": 12.866, "c": 8.464}, "sites": [["Ge", "8c", 0.1139, 0.1387, 0.0501], ["I", "4b", 0, 0.4869, 0.25], ["F", "4b", 0, 0.2062, 0.25], ["F", "8c", 0.0367, 0.2803, 0.5562]], "relaxed_in": "r²SCAN+rVV10", "starting_structure": "a calculated one from the Alexandria database"}, "values": {"electron_mass_mₑ": 0.9, "electron_masses_by_direction_mₑ": {"along c": 0.59, "along a": 0.7, "along b": 4.6}, "electron_density_of_states_mass_mₑ": 1.9, "effective_density_of_conduction_states_at_300_K_per_cm3": 6.4e+19, "conduction_bottom_at": "near k = (0.49, 0.01, 0.01)", "distance_to_the_next_conduction_band_eV": 0.03, "hole_mass_mₑ": 1.3, "hole_masses_by_direction_mₑ": {"along c": 0.95, "along a": 1.1, "along b": 3.5}, "hole_density_of_states_mass_mₑ": 2.9, "effective_density_of_valence_states_at_300_K_per_cm3": 1.2e+20, "valence_top_at": "zone-boundary point k = (0, 1, 0)", "distance_to_the_next_valence_band_eV": 0.1}, "ground_state": {"method": "r²SCAN+rVV10", "program": "dft", "energy_above_hull_meV_per_atom": 46, "magnetic_order": "none"}, "notes_on_the_results": {"notes": ["HSE06 puts the conduction bottom at Γ, so the electrons' masses may differ from these."]}, "run_times": {"this_property": ["r²SCAN+rVV10 single point with band energies, 6 runs (12 atoms, 45 k-points): from 4 s (bands at 52 k-points) to 16 s (bands at 320 k-points) on 16 vCPUs (AMD EPYC), summing to 58 s.", "r²SCAN+rVV10 single point with band energies (12 atoms, 45 k-points, bands at 1 k-point): 5 s on 4 vCPUs (AMD EPYC).", "BoltzTraP2, band interpolation and Boltzmann transport (12 atoms, 5 bands, 613 irreducible k-points): 25 s on 4 vCPUs (Intel Xeon).", "Together these used 17 vCPU-minutes."]}}